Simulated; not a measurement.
{"formula": "K2SrHfH8", "space_group": "I-4", "property": "effective masses", "method": {"name": "r²SCAN without spin–orbit coupling or phonons, as the bare bands' conductivity masses, averaged over each edge's carriers at 300 K", "program": "The DFT code and BoltzTraP2 26.3.1", "known_error": "We have no test on bands as narrow as its holes', whose masses depend strongly on the functional, and whose real carriers often hop as small polarons, while in our tests the electrons' masses of 12 semiconductors were 8% off HSE06's."}, "notes": ["A carrier's mass is the harmonic mean over directions.", "The distance to the next band is the least at one k-point, among the states within 0.1 eV of the edge.", "Coordinates of k are in the reciprocal axes of the conventional cell.", "The remaining notes are on the crystal's structure and ground state.", "The gap in r²SCAN is typically 20 to 30% too narrow, by our tests."], "values": {"electron_mass_mₑ": 0.85, "electron_masses_by_direction_mₑ": {"in the ab plane": 0.68, "along c": 1.8}, "electron_density_of_states_mass_mₑ": 0.91, "effective_density_of_conduction_states_at_300_K_per_cm3": 2.2e+19, "conduction_bottom_at": "zone-boundary point k = (0, 0, 1)", "distance_to_the_next_conduction_band_eV": 1.67, "hole_mass_mₑ": 4.0, "hole_masses_by_direction_mₑ": {"in the ab plane": 3.8, "along c": 4.4}, "hole_density_of_states_mass_mₑ": 11, "effective_density_of_valence_states_at_300_K_per_cm3": 8.9e+20, "valence_top_at": "zone-boundary point k = (0.5, 0.5, 0)", "distance_to_the_next_valence_band_eV": 0.0}, "structure": {"cell": {"a": 6.203, "c": 8.895}, "sites": [["K", "2a", 0, 0, 0], ["K", "2c", 0, 0.5, 0.25], ["Sr", "2b", 0, 0, 0.5], ["Hf", "2d", 0, 0.5, 0.75], ["H", "8g", 0.1233, 0.3707, 0.5688], ["H", "8g", 0.1664, 0.7642, 0.6945]], "relaxed_in": "r²SCAN", "starting_structure": "a calculated one, made by putting other elements into a structure from the Materials Project or the Crystallography Open Database and relaxing it with the learned potential PET-OMat"}, "ground_state": {"method": "r²SCAN", "program": "dft", "energy_above_hull_meV_per_atom": 58, "magnetic_order": "none"}, "run_times": {"this_property": ["r²SCAN single point with band energies (12 atoms, 4×4×4 k-mesh, bands at 48 k-points): 18 s on 4 vCPUs (Intel Xeon).", "r²SCAN single point with band energies, 4 runs (12 atoms, 4×4×4 k-mesh): from 10 s (bands at 283 k-points) to 16 s (bands at 320 k-points) on 16 vCPUs (Intel Xeon), summing to 48 s.", "BoltzTraP2, band interpolation and Boltzmann transport (12 atoms, 3 bands, 471 irreducible k-points): 4 s on 4 vCPUs (AMD EPYC).", "Together these used 14 vCPU-minutes."]}}